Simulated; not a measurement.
{"formula": "Na2AgCaBr5", "space_group": "Cmc2_1", "property": "Bader charges", "method": {"name": "r²SCAN+rVV10, with Bader's analysis of the density", "program": "our DFT code", "known_error": "In our tests on over 100 crystals, our DFT code's and VASP's mean charges of an element differed by 0.01 e in the median, and by about 0.3 e at most, in perchlorates, where our DFT code's match a calculation with all the electrons."}, "notes": ["Sites are numbered by element in the order of the structure's list, and are given only where an element's atoms differ by 0.05 e or more.", "A Bader charge is not an oxidation state: in a salt it's usually smaller, and in an alloy it also counts how the atoms share the space.", "Our own script averages the atoms' charges, and gives any maximum of the density on a bond between two like atoms of a non-metal or metalloid to those atoms.", "The remaining notes are on the crystal's structure and ground state.", "r²SCAN+rVV10 puts Cu's and Ag's filled d levels too high, so such a compound's gap is typically 1 to 2 eV too narrow, and can close."], "caution": "The crystal's structure or ground state is in some doubt; see the notes after the results.", "structure": {"cell": {"a": 4.168, "b": 17.702, "c": 14.175}, "sites": [["Na", "4a", 0, 0.0722, 0], ["Na", "4a", 0, 0.1012, 0.3018], ["Ag", "4a", 0, 0.4243, 0.2148], ["Ca", "4a", 0, 0.2411, 0.612], ["Br", "4a", 0, 0.0808, 0.5909], ["Br", "4a", 0, 0.2381, 0.9763], ["Br", "4a", 0, 0.2676, 0.254], ["Br", "4a", 0, 0.4006, 0.6473], ["Br", "4a", 0, 0.4953, 0.3785]], "relaxed_in": "r²SCAN+rVV10", "starting_structure": "a calculated one from the Alexandria database"}, "values": {"mean_charges_e": {"Na": 0.89, "Ag": 0.47, "Ca": 1.55, "Br": -0.76}, "charges_of_unlike_sites_e": {"Br1": -0.66, "Br2": -0.81, "Br3": -0.75, "Br4": -0.83, "Br5": -0.75}, "mean_basin_volumes_Å3": {"Na": 10.5, "Ag": 23.2, "Ca": 13.4, "Br": 40.3}}, "ground_state": {"method": "r²SCAN+rVV10", "program": "our DFT code", "energy_above_hull_meV_per_atom": 47, "magnetic_order": "none"}, "notes_on_the_results": {"notes": ["The remaining notes are on the crystal's structure and ground state.", "The crystal's relaxation moved far from the starting structure."]}, "run_times": {"this_property": ["Our DFT code, r²SCAN+rVV10 single point with Bader charges (18 atoms, 96 k-points): 19 s on 16 vCPUs (AMD EPYC)."]}}